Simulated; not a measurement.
{"formula": "La2Al2Ge2C", "space_group": "C2/m", "property": "Bader charges", "method": {"name": "r²SCAN, with Bader's analysis of the density", "program": "our DFT code", "known_error": "In our tests on over 100 crystals, our DFT code's and VASP's mean charges of an element differed by 0.01 e in the median, and by about 0.3 e at most, in perchlorates, where our DFT code's match a calculation with all the electrons."}, "notes": ["A Bader charge is not an oxidation state: in a salt it's usually smaller, and in an alloy it also counts how the atoms share the space.", "Our own script averages the atoms' charges, and gives any maximum of the density on a bond between two like atoms of a non-metal or metalloid to those atoms.", "Electrons between the atoms, as in an electride, count as an atom's unless the density has a maximum there."], "structure": {"cell": {"a": 11.858, "b": 4.026, "c": 7.239, "beta": 122.48}, "sites": [["La", "4i", 0.4536, 0, 0.7146], ["Al", "4i", 0.1856, 0, 0.0798], ["Ge", "4i", 0.1787, 0, 0.7058], ["C", "2a", 0, 0, 0]], "relaxed_in": "r²SCAN", "starting_structure": "a calculated one from the Alexandria database"}, "values": {"mean_charges_e": {"La": 1.59, "Al": 1.9, "Ge": -2.22, "C": -2.56}, "mean_basin_volumes_Å3": {"La": 22.3, "Al": 7.4, "Ge": 33.4, "C": 19.7}}, "ground_state": {"method": "r²SCAN", "program": "our DFT code", "energy_above_hull_meV_per_atom": 50, "magnetic_order": "none"}, "run_times": {"this_property": ["Our DFT code, r²SCAN single point with Bader charges (7 atoms, 576 k-points): 26 s on 4 vCPUs (AMD EPYC)."]}}